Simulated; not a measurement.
{"formula": "La2GaAl2Ge", "space_group": "P-6m2", "property": "relaxed structure and formation energy", "method": {"name": "r²SCAN", "program": "dft", "known_error": "On alloys and other crystals with few anions or none in our tests, it missed measured formation enthalpies by 0.05 eV per atom and volumes by 1.5% on average. Its competing phases and elements may have used any of our builds. Put on one zero, their energies agreed within 0.13 meV per atom in nine of ten, but about one magnetic run in fifty ended in another state."}, "notes": ["A learned potential took the relaxation's first steps, and DFT finished it. No distortion of lower symmetry was looked for, except any that an order of spins or orbitals brings, so the crystal may be unstable against one.", "The hull is built from a list of measured and predicted phases of these elements, in the same method. Most of those were relaxed by a learned potential and then loosely by DFT, which in a few left the potential's cell as it was.", "The states at the Fermi level are averaged over about 0.1 eV.", "A label such as Al1 counts that element's sites, in the structure's order.", "Our list of phases has no other structure of this formula, so none was compared."], "values": {"formation_energy_eV_per_atom": -0.75, "energy_above_hull_meV_per_atom": 0, "cohesive_energy_eV_per_atom": 4.38, "band_gap_eV": 0.0, "states_at_fermi_level_per_eV_per_atom": 0.41, "unenhanced_sommerfeld_coefficient_mJ_per_K2_per_mol_of_atoms": 0.97, "density_g_per_cm3": 5.44, "volume_Å3_per_atom": 24.13, "magnetic_order": "none", "dimensions_of_bonding": 3, "is_polar": false, "nearest_neighbours_Å": {"Al–Ge": 2.49, "Ga–Al": 2.49, "La–Al": 3.35}, "neighbours": {"La": "6 Al (3 at 3.35 and 3 at 3.36 Å), 3 Ga at 3.35 Å and 3 Ge at 3.36 Å", "Ga": "3 Al at 2.49 Å and 6 La at 3.35 Å", "Al1": "3 Ga at 2.49 Å and 6 La at 3.35 Å", "Al2": "3 Ge at 2.49 Å and 6 La at 3.36 Å", "Ge": "3 Al at 2.49 Å and 6 La at 3.36 Å"}, "lowest_mixture_of_other_formulas": [{"formula": "LaGaAl", "space_group": "P-6m2", "share_of_atoms": 0.5, "formation_energy_eV_per_atom": -0.691, "structure_is_by_analogy": true}, {"formula": "LaAlGe", "space_group": "I4_1md", "share_of_atoms": 0.5, "formation_energy_eV_per_atom": -0.803, "structure_is_from": "the Materials Project"}], "energy_above_that_mixture_meV_per_atom": -3}, "structure": {"cell": {"a": 4.318, "c": 8.966}, "sites": [["La", "2g", 0, 0, 0.2495], ["Ga", "1c", "1/3", "2/3", 0], ["Al", "1e", "2/3", "1/3", 0], ["Al", "1f", "2/3", "1/3", 0.5], ["Ge", "1d", "1/3", "2/3", 0.5]], "relaxed_in": "r²SCAN", "before_relaxation": {"source": "a calculated one, made by putting other elements into a structure from the Materials Project or the Crystallography Open Database and relaxing it with the learned potential PET-OMat", "space_group": "P-6m2", "cell": {"a": 4.352, "c": 8.818}, "sites": [["La", "2g", 0, 0, 0.2515], ["Ga", "1c", "1/3", "2/3", 0], ["Al", "1e", "2/3", "1/3", 0], ["Al", "1f", "2/3", "1/3", 0.5], ["Ge", "1d", "1/3", "2/3", 0.5]]}}, "notes_on_the_results": {"notes": ["The formation energy is relative to double hcp La, α-Ga, fcc Al and diamond Ge.", "No lower state came from starting with parallel or opposed spins."]}, "run_times": {"relaxation_and_ground_state": ["The learned potential PET-MAD, first guess at the structure, which DFT may not use (6 atoms): 9 s on 4 vCPUs (Intel Xeon).", "r²SCAN single point, 11 runs: from 7 s (6 atoms, 256 k-points, light settings) to 32 s (12 atoms, 128 k-points, spin-polarised, light settings) on 4 vCPUs (AMD EPYC), summing to 2.9 min.", "r²SCAN relaxation (6 atoms, 405 k-points, 5 steps): 18 s on 4 vCPUs (AMD EPYC).", "r²SCAN single point with band energies (6 atoms, 405 k-points, bands at 147 k-points): 16 s on 4 vCPUs (AMD EPYC).", "Together these used 14 vCPU-minutes."]}}